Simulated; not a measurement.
{"formula": "Ni15IrGe4", "space_group": "P4/mmm", "property": "relaxed structure and formation energy", "method": {"name": "r²SCAN", "program": "dft", "known_error": "On magnetic metals in our tests, it missed measured formation enthalpies by 0.08 eV per atom and volumes by 2% on average. Its competing phases and elements may have used any of our builds. Put on one zero, their energies agreed within 0.13 meV per atom in nine of ten, but about one magnetic run in fifty ended in another state."}, "notes": ["A learned potential took the relaxation's first steps, and DFT finished it. No distortion of lower symmetry was looked for, except any that an order of spins or orbitals brings, so the crystal may be unstable against one.", "The values with spin–orbit coupling rest on a further run, with no atom moved and the spins started along c. All the others leave it out.", "The hull is built from a list of measured and predicted phases of these elements, in the same method. Most of those were relaxed by a learned potential and then loosely by DFT, which in a few left the potential's cell as it was.", "In our tests the cohesive energies of 22 transition metals missed by 0.4 eV per atom on average, and a compound carries its elements' errors in proportion.", "The states at the Fermi level are averaged over about 0.1 eV.", "A label such as Ni1 counts that element's sites, in the structure's order.", "The formation energy is relative to ferromagnetic fcc Ni, fcc Ir and diamond Ge.", "Our list of phases has no other structure of this formula, so none was compared.", "The magnetic orders were compared without spin–orbit coupling, which is strong on Ir, and can change which is lowest.", "r²SCAN can give a metal moments that are too large, or that the real one lacks, and can choose the wrong order."], "caution": "Some of these results are doubtful; see the notes after them.", "structure": {"cell": {"a": 3.549, "c": 17.737}, "sites": [["Ni", "1a", 0, 0, 0], ["Ni", "2e", 0, 0.5, 0.5], ["Ni", "2g", 0, 0, 0.2025], ["Ni", "2g", 0, 0, 0.4008], ["Ni", "4i", 0, 0.5, 0.1024], ["Ni", "4i", 0, 0.5, 0.3015], ["Ir", "1c", 0.5, 0.5, 0], ["Ge", "2h", 0.5, 0.5, 0.2029], ["Ge", "2h", 0.5, 0.5, 0.4008]], "relaxed_in": "r²SCAN", "before_relaxation": {"source": "a calculated one from the Alexandria database", "space_group": "P4/mmm", "cell": {"a": 3.59, "c": 17.905}, "sites": [["Ni", "1a", 0, 0, 0], ["Ni", "2e", 0, 0.5, 0.5], ["Ni", "2g", 0, 0, 0.2011], ["Ni", "2g", 0, 0, 0.4002], ["Ni", "4i", 0, 0.5, 0.1017], ["Ni", "4i", 0, 0.5, 0.3006], ["Ir", "1c", 0.5, 0.5, 0], ["Ge", "2h", 0.5, 0.5, 0.2022], ["Ge", "2h", 0.5, 0.5, 0.4007]]}}, "values": {"formation_energy_eV_per_atom": -0.17, "energy_above_hull_meV_per_atom": 28, "cohesive_energy_eV_per_atom": 4.79, "band_gap_eV": 0.0, "states_at_fermi_level_per_eV_per_atom": 0.72, "unenhanced_sommerfeld_coefficient_mJ_per_K2_per_mol_of_atoms": 1.69, "density_g_per_cm3": 10.13, "volume_Å3_per_atom": 11.17, "magnetic_order": "ferromagnetic", "kind_of_order_is_decided_in_this_method": false, "net_moment_μB_per_formula_unit": 4.81, "formation_energy_with_spin_orbit_eV_per_atom": -0.172, "band_gap_with_spin_orbit_eV": 0.0, "states_at_fermi_level_with_spin_orbit_per_eV_per_atom": 0.76, "dimensions_of_bonding": 3, "is_polar": false, "nearest_neighbours_Å": {"Ni–Ge": 2.49, "Ni–Ni": 2.5, "Ni–Ir": 2.51}, "neighbours": {"Ni1": "4 Ir at 2.51 Å and 8 Ni at 2.54 Å [cuboctahedron]", "Ni2, Ni3, Ni4 and Ni6": "4 Ge at 2.49 to 2.51 Å and 8 Ni at 2.50 to 2.51 Å [cuboctahedron]", "Ni5": "8 Ni (6 at 2.51 and 2 at 2.54 Å), 2 Ge at 2.52 Å and 2 Ir at 2.54 Å [cuboctahedron]", "Ir": "12 Ni (4 at 2.51 and 8 at 2.54 Å) [cuboctahedron]", "Ge1 and Ge2": "12 Ni at 2.49 to 2.52 Å [cuboctahedron]"}, "shortest_distances_of_other_pairs_Å": {"Ge–Ge": 3.51, "Ir–Ir": 3.55, "Ir–Ge": 3.6}, "lowest_mixture_of_other_formulas": [{"formula": "Ni3Ge", "space_group": "Pm-3m", "share_of_atoms": 0.8, "formation_energy_eV_per_atom": -0.244, "structure_is_from": "the Materials Project"}, {"formula": "NiIr", "space_group": "I4_1/amd", "share_of_atoms": 0.1, "formation_energy_eV_per_atom": -0.021, "structure_is_from": "Alexandria"}, {"formula": "Ni", "share_of_atoms": 0.1}], "energy_above_that_mixture_meV_per_atom": 28}, "notes_on_the_results": {"notes": ["The relaxed crystal is itself among the listed phases, one from Alexandria.", "The magnetic order is undecided, since the lowest states are too close to rank with confidence."]}, "run_times": {"relaxation_and_ground_state": ["The learned potential PET-OMat, first guess at the structure, which DFT may not use (20 atoms): 7 s on 4 vCPUs (Intel Xeon).", "r²SCAN single point, 14 runs: from 12 s (20 atoms, 144 k-points, light settings) to 5.3 min (20 atoms, 144 k-points, spin-polarised, light settings) on 4 vCPUs, summing to 15 min.", "r²SCAN single point, 5 runs (spin-polarised): from 14 s (20 atoms, 144 k-points, light settings) to 98 s (40 atoms, 484 k-points) on 16 vCPUs (AMD EPYC), summing to 4.0 min.", "r²SCAN single point (40 atoms, 72 k-points, spin-polarised, light settings): 8 s on one H100 GPU.", "r²SCAN relaxation (20 atoms, 256 k-points, spin-polarised, 6 steps): 37 s on 16 vCPUs (Intel Xeon).", "r²SCAN single point (40 atoms, 72 k-points, spin-polarised, light settings): 59 s on 16 vCPUs (AMD EPYC).", "r²SCAN single point (40 atoms, 72 k-points, spin-polarised, light settings): 3.8 min on one H100 GPU.", "r²SCAN single point with band energies (20 atoms, 968 k-points, bands at 130 k-points, spin-polarised): 53 s on 16 vCPUs (AMD EPYC).", "r²SCAN single point with density of states (20 atoms, 98 k-points, 784-point k-mesh for the density of states, spin-polarised): 4 s on one H100 GPU.", "r²SCAN+SOC single point with density of states (20 atoms, 98 k-points, 784-point k-mesh for the density of states): 73 s on 16 vCPUs (AMD EPYC).", "Together these used 3.1 vCPU-hours and 4.0 min of an H100."]}}